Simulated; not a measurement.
{"formula": "CaH2P4O12", "space_group": "P2_1/c", "property": "lattice thermal conductivity", "of": {"temperature_K": 300}, "method": {"name": "the phonons' Boltzmann equation with three-phonon, four-phonon and isotope scattering, and wave-like tunnelling between branches, on forces from r²SCAN", "program": "The DFT code, and phono3py 4.13, with our own scripts for the force constants, the four-phonon rates and the isotopes' scattering", "known_error": "In our test of r²SCAN near 300 K on 44 crystals that are bonded in three dimensions, it lay typically 13% above single crystals' measured values and 50% above polycrystals', and one in ten was off by a factor of 2. None of those was a metal or a magnet, or held hydrogen. Our first tests had four-phonon rates from the quartic constants alone. With this record's method, on r²SCAN's or r²SCAN+rVV10's forces from the DFT code, 68 crystals' conductivities near 300 K lay a median of 12% above their measured values, and missed them by a factor of 1.3 on average. Most of those have no molecular ion."}, "notes": ["The conductivity is a mean over directions, for the perfect lattice as it is at 0 K, whether or not that survives to this temperature.", "The force constants were fitted to the forces in 70 randomly displaced supercells, with Born charges found by perturbation theory with r²SCAN.", "The strongest bonds set the cubic forces' share, which says little of a loosely held atom.", "The carriers' medians are weighted by the heat that each mode carries, and that of the free path needn't be the product of the other two. These medians follow whichever modes still carry the heat, so more scattering can raise them.", "Branches are counted from the lowest at each wavevector.", "The phonons' mesh has 105 wavevectors, and a listed mode's share of the heat is that of all its equivalent wavevectors together. The modes nearest Γ also stand for the longer waves that the mesh misses, so their shares, and those of the lowest frequencies, depend on the mesh.", "Tunnelling between branches is in the conductivity, and is left out of the shares of the heat and of the medians.", "Hydrogen's zero-point motion is large, and its effect on the force constants is left out. In our test, r²SCAN gave LiH 1.5 times its measured conductivity, and NaH 3 times a pressed pellet's.", "An element's sites are numbered in the order in which the structure lists them.", "Wavevectors q are in the reciprocal axes of the conventional cell.", "The remaining notes are on the crystal's structure and ground state.", "The gap in r²SCAN is typically 20 to 30% too narrow, by our tests."], "values": {"conductivity_W_per_m_K": 2.5, "conductivity_by_axis_W_per_m_K": {"a": 2.0, "b": 2.0, "c": 3.5}, "isotopically_pure_conductivity_W_per_m_K": 2.5, "conductivity_in_100_nm_grains_W_per_m_K": 2.1, "conductivity_by_axis_within_one_100_nm_grain_W_per_m_K": {"a": 1.5, "b": 1.8, "c": 3.0}, "frequency_below_which_heat_is_carried_in_100_nm_grains_cm-1": {"50%": 65, "90%": 465}, "percent_of_heat_by_the_lowest_three_branches_in_100_nm_grains": 47, "lattice_thermal_diffusivity_mm2_per_s": 1.4, "isochoric_heat_capacity_MJ_per_m3_K": 1.86, "heat_carriers": {"median_free_path_nm": 15, "median_speed_km_per_s": 2.4, "median_lifetime_ps": 7.2, "percent_of_heat_capacity_that_carries_half_the_heat": 1.2}, "frequency_below_which_heat_is_carried_cm-1": {"50%": 51, "90%": 383}, "percent_of_heat_by_frequency_cm-1": {"0 to 100": 73, "100 to 200": 11, "200 to 300": 4, "300 to 400": 4, "400 to 500": 2, "500 to 600": 3, "over 600": 3}, "percent_of_heat_by_branch": {"1": 21, "2": 21, "3": 15, "4": 5, "5": 2, "6": 2, "7 to 114": 34}, "modes_that_carry_the_most_heat": [{"branch": 3, "at": "q = (0, 0, 1/5)", "equivalent_wavevectors": 2, "frequency_cm-1": 47, "speed_km_per_s": 5.9, "lifetime_ps": 13, "percent_of_heat": 4.8}, {"branch": 3, "at": "q = (1/7, 0, 0)", "equivalent_wavevectors": 2, "frequency_cm-1": 32, "speed_km_per_s": 4.3, "lifetime_ps": 21, "percent_of_heat": 4.6}, {"branch": 1, "at": "q = (1/7, 0, 0)", "equivalent_wavevectors": 2, "frequency_cm-1": 27, "speed_km_per_s": 3.0, "lifetime_ps": 30, "percent_of_heat": 3.4}, {"branch": 2, "at": "q = (0, 0, 1/5)", "equivalent_wavevectors": 2, "frequency_cm-1": 26, "speed_km_per_s": 3.4, "lifetime_ps": 27, "percent_of_heat": 3.3}, {"branch": 1, "at": "q = (0, 0, 1/5)", "equivalent_wavevectors": 2, "frequency_cm-1": 23, "speed_km_per_s": 2.9, "lifetime_ps": 29, "percent_of_heat": 2.5}, {"branch": 1, "at": "q = (0, 1/3, 1/5)", "equivalent_wavevectors": 4, "frequency_cm-1": 41, "speed_km_per_s": 2.7, "lifetime_ps": 12, "percent_of_heat": 2.5}, {"branch": 2, "at": "q = (1/7, 0, 0)", "equivalent_wavevectors": 2, "frequency_cm-1": 29, "speed_km_per_s": 3.2, "lifetime_ps": 19, "percent_of_heat": 2.4}, {"branch": 3, "at": "q = (1/7, 0, −1/5)", "equivalent_wavevectors": 2, "frequency_cm-1": 53, "speed_km_per_s": 4.4, "lifetime_ps": 11, "percent_of_heat": 2.4}], "heat_capacity_weighted_anharmonic_linewidth_percent_of_frequency": 2.3, "cubic_forces_at_classical_thermal_displacements_percent_of_harmonic": 14, "four_phonon_percent_of_heat_carrying_phonons_scattering": 8, "tunnelling_percent_of_conductivity": 16}, "structure": {"cell": {"a": 5.71, "b": 9.687, "c": 8.859, "beta": 92.49}, "sites": [["Ca", "2a", 0, 0, 0], ["H", "4e", 0.1937, 0.0434, 0.331], ["P", "4e", 0.288, 0.7126, 0.8022], ["P", "4e", 0.3862, 0.2222, 0.4382], ["O", "4e", 0.1385, 0.6931, 0.3858], ["O", "4e", 0.1776, 0.1286, 0.396], ["O", "4e", 0.1883, 0.5859, 0.7274], ["O", "4e", 0.3276, 0.1314, 0.9565], ["O", "4e", 0.4217, 0.6949, 0.1824], ["O", "4e", 0.4998, 0.6549, 0.9121]], "relaxed_in": "r²SCAN", "starting_structure": "a measured one from the Crystallography Open Database"}, "ground_state": {"method": "r²SCAN", "program": "dft", "energy_above_hull_meV_per_atom": 0, "magnetic_order": "none"}, "notes_on_the_results": {"notes": ["The isotopes' scattering is by Tamura's formula, with each atom's density of modes from our own sum over 8,771 wavevectors, in place of phono3py's widths.", "The four-phonon rates are our own sum of the golden rule. Beside the quartic constants, their amplitude has the cubic ones in second order, which cancel much of the quartic term where stiff bonds swing.", "Resonances, which the three-phonon rates already count, are subtracted from the four-phonon ones, and a rate that then falls below zero is set to zero.", "The mean conductivity may not be converged, since in the relaxation-time approximation it changes by 12% between a coarser mesh of phonons and this one.", "The conductivity along b may not be converged, since the mesh of phonons has no more wavevectors along b than the coarser one that checks it.", "The value along c is rough, since in the relaxation-time approximation it changes by 22% between a coarser mesh of phonons and this one.", "The conductivity would be 8% higher without four-phonon scattering, and 1% lower in the relaxation-time approximation.", "Our own correction for the longest sound waves, which phono3py's mesh samples poorly, gives 13% of the conductivity.", "The grains' walls are taken to scatter every phonon. The conductivity in grains includes 0.39 W/(m K) of tunnelling, which was calculated again with the walls' scattering added to the modes' widths. The values by axis within one grain include tunnelling.", "Tunnelling isn't calculated again for the mean values without four-phonon scattering and with one isotope of each element, but is held at 0.39 W/(m K).", "By the fitted force constants, the lowest optical mode at Γ is 71 cm⁻¹, with 66% of its kinetic energy on O (18% on O6 and 12% on O1) and 27% on P (17% on P1 and 10% on P2); and the lowest mode of the waves that double the cell, at q = (1/2, 0, 1/2), is 44 cm⁻¹, with 63% of its kinetic energy on O (14% on O2 and 11% on O1) and 31% on P (17% on P1 and 13% on P2). A mode can be low because its atoms are heavy, so these shares needn't show which atom is held most loosely.", "A separate calculation of its harmonic spectrum, by frozen waves, found no imaginary mode at its own wavevectors."]}, "run_times": {"this_property": ["Drawing of randomly displaced supercells: 5 s on 4 vCPUs (AMD EPYC).", "r²SCAN single point, 74 runs: from 8 s (114 atoms, 3 k-points) to 35 s (190 atoms, 4 k-points) on 16 vCPUs (AMD EPYC), summing to 24 min.", "r²SCAN DFPT permittivity and Born charges with their ground state (38 atoms, 24 k-points, further k-points of its own for the field's response): 27 s on 16 vCPUs (Intel Xeon).", "phono3py and our own script, phonon Boltzmann transport with three-phonon scattering and randomly sampled four-phonon processes, after a fit of force constants to given forces (38 atoms, 105 three-phonon q-points): 34 min on 16 vCPUs (AMD EPYC).", "Together these used 16 vCPU-hours."]}}